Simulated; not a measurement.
{"formula": "SrHfS3", "space_group": "Pnma", "property": "point defect", "of": {"defect": "Co on Hf's site"}, "method": {"name": "HSE06 supercell at one k-point, with the atoms held where r²SCAN left them after a search in PBEsol, and corrected for its size", "program": "VASP 6.6.1, with our DFT code for the band gap and the permittivities, and pydefect 0.10.1 for the correction", "known_error": "Twelve levels of V to Ni in five semiconductors, none an oxide or halide, lay 0.2 eV too near the valence band on average and up to 0.75."}, "notes": ["Charges from +3 to −3 were calculated, in a supercell of 60 atoms whose images lie 9.8 Å apart. There, at one mean-value k-point, away from Γ, VASP relaxed 40 defect structures with PBEsol, and then, with r²SCAN, the best at each charge that the defect held. A relaxation stops, often at its first step in the second functional, once it is predicted to gain under 4 meV more in the first or 8 meV in the second, and that gain is counted. One that runs out of steps may have up to 50 meV left. The size correction (after Kumagai and Oba) uses a static permittivity of 36 to 40 by axis.", "Where Co has a partly filled d or f shell, its levels are less sure, since its structures and spins come from semilocal functionals, and a hybrid too can misplace such a shell.", "Only the nearest neighbours are listed, so longer bonds may be left out.", "The remaining notes are on the crystal's structure and ground state.", "The gap in r²SCAN is typically 20 to 30% too narrow, by our tests.", "With spin–orbit coupling a gap in r²SCAN is usually too narrow, so it needn't be nearer the real one than the gap without."], "caution": "The crystal's structure or ground state is in some doubt; see the notes after the results.", "values": {"host_band_gap_eV": 2.32, "stable_charges": null, "transition_levels": [{"charges": "+2/-2", "above_valence_band_eV": null, "below_conduction_band_eV": null}]}, "structure": {"cell": {"a": 7.088, "b": 9.746, "c": 6.741}, "sites": [["Sr", "4c", 0.0768, 0.25, 0.4768], ["Hf", "4a", 0, 0, 0], ["S", "4c", 0.4823, 0.25, 0.5941], ["S", "8d", 0.1981, 0.548, 0.694]], "relaxed_in": "r²SCAN", "starting_structure": "a calculated one from the Materials Project"}, "ground_state": {"method": "r²SCAN", "program": "our DFT code", "energy_above_hull_meV_per_atom": 7, "magnetic_order": "none"}, "notes_on_the_results": {"notes": ["VASP then ran HSE06 on seven of the defect's structures and on the perfect cell, with the atoms held. Those are the states that were stable in r²SCAN or might become so, with any other spin that lay lowest in PBEsol but that neither of the two could hold, and the hybrid hasn't tested any other charge. The valence-band top is the perfect cell's highest level, moved by r²SCAN's step from its k-point to the true top, and the gap of 2.3 eV is HSE06's by our DFT code. These values leave out spin–orbit coupling, which narrows the ground state's gap by 0.11 eV.", "As the Fermi level rises through the gap, the defect's charge seems to go from +2 to −2. (+2/−2) isn't settled: at a charge of +1, a further electron may well be held like the one before it, but this method can't show by how much. Whatever that state's energy, the charges +2 and 0 cross 1.75 eV above the valence-band top and 0.57 eV below the conduction-band bottom. The charge of −2 may not be stable at all, since the state at a charge of +1 may lie lower.", "Counting from the valence-band top, the study from r²SCAN's energies, in the same gap, has (+3/+2) at 0.45 eV; (+2/−2) at 0.96 eV; (−2/−3) at 2.20 eV.", "At a charge of −2, with three unpaired electrons and 91% of the atoms' spin on one Co, it has 6 S at 2.50 to 2.56 Å, where Hf had 6 S at 2.52 to 2.55 Å. At a charge of +2, with three unpaired electrons and 90% of the atoms' spin on one Co, it has 4 S at 2.23 to 2.29 Å, where Hf had 6 S at 2.52 to 2.55 Å (of which 2 S are now 3.12 to 3.22 Å away), and lies 0.8 Å off the site, and one S atom has moved 2.0 Å off its site, and two S have formed a bond of 2.07 Å.", "These further numbers aren't settled. By HSE06's own states, at +3, +2, +1, 0, −1, −2 and −3, (+2/−2) lies 1.01 eV above the valence-band top, and (+2/+1) lies 0.10 eV inside the conduction band.", "The remaining notes are on the crystal's structure and ground state.", "The crystal lies 7 meV per atom above another structure of this formula, one from OQMD in space group Pnma too but with its atoms arranged differently."]}, "run_times": {"this_property": ["Our DFT code, r²SCAN single point (20 atoms, 24 k-points): 33 s on 4 vCPUs (AMD EPYC).", "Our DFT code, HSE06 single point with band energies (20 atoms, 24 k-points, bands at 5 k-points): 4.3 min on 16 vCPUs (AMD EPYC).", "Our DFT code, r²SCAN single point with band energies (20 atoms, 54 k-points, bands at 4 k-points): 37 s on 4 vCPUs (AMD EPYC).", "Our DFT code, r²SCAN DFPT Γ-point phonons, permittivity and Born charges with their ground state (20 atoms, 36 k-points, further k-points of its own for the field's response): 3.1 min on 16 vCPUs (AMD EPYC).", "pydefect, finite-size charge corrections, 51 runs: 2 to 3 s each on 4 vCPUs (AMD EPYC), summing to 1.9 min.", "Its runs, timed or not, include those on the perfect crystal, and the semilocal search for the defect's structures."]}}